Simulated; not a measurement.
{"material": "amorphous SiO₂/largely crystalline HfO₂ with an oxide layer of 50% Ge and 50% Lu", "family": "dipole layers between amorphous silica and largely crystalline hafnia", "design": {"dopant": "Ge", "codopant": "Lu", "share": 50}, "added_cations_1e14_per_cm2": {"Ge": 3.63, "Lu": 3.63}, "method": "Learned potentials made this structure. NEP89 quenched the two films, and PET-MAD relaxed them, and then, with every mass set to 25 u, melted the middle of the stack at 5000 K, held it at 3200 K for 4.5 ps, cooled it to 1400 K in 9 ps and then to 100 K, and relaxed it. r²SCAN at 500 eV (PAW, Γ point, dipole correction) then relaxed it for up to 12 steps, towards 0.12 eV/Å. Atoms tagged 0 stayed where the potentials put them, and those tagged 2 moved as one body. The undoped stacks' and crystalline oxides' values were calculated beforehand in the DFT code, with the same PAW files. A threshold shift is the vacuum step of a blank, which is the same stack with a layer of HfO₂, less this stack's.", "check_against_measurements": "This method missed its check: for six elements, differences between mean shifts were 0.32 V off, where 0.25 was allowed and predicting no change gives 0.44. That supports a large change's direction, and not its size. The other quantities are unchecked. No measured shift was compared for Ge. No measured shift was compared for Lu.", "limits": "There is no silicon channel, gate metal or fixed charge, and the layer was put at the interface by hand. The potentials have no explicit long-range electrostatics. PET-MAD's energies favour large dipoles more than r²SCAN's do, so it probably exaggerates differences between layers. The slab's free faces can set its gap. The melt's height is fixed by an assumed volume for each oxide, which the added thickness mostly repeats.", "note": "This is one small glass. Its step scatters from glass to glass by 0.6 to 1.2 V, depending on the layer, so only the mean of many is a prediction. A state's shares are as the DFT code divides it among the atoms, and another division would give other shares.", "zero_of_the_shifts": "The blank only adds HfO₂ to HfO₂, which should shift nothing, yet its vacuum step lies 0.26 ± 0.05 V from that of the stack with no layer, for an unknown cause. So the zero of these shifts is unsure by about that much, and those from the blank were mostly more negative than the measured ones. This layer's mean shift is negative from the blank and positive from the stack with no layer, so the calculation doesn't show which way it moves a threshold.", "threshold_shift_of_all_cells_V": {"mean": -0.124, "standard_error": 0.075, "cells": 124, "mean_from_the_stack_with_no_layer": 0.142}, "left_out_of_the_mean_because": "the gap was under 0.2 eV", "r2SCAN": {"vacuum_step_hafnia_less_silica_eV": -1.359, "slab_gap_eV": 0.04, "highest_filled_state_shares": {"O": 0.69, "Si": 0.02, "Hf": 0.02, "Ge": 0.25, "Lu": 0.02}, "lowest_empty_state_shares": {"O": 0.79, "Si": 0.02, "Hf": 0.01, "Ge": 0.15, "Lu": 0.03}, "threshold_shift_V": -0.01, "largest_force_left_eV_per_angstrom": 0.078, "dopants": {"Ge": {"effective_coordination_number": 3.83, "oxygen_bond_angstrom": 1.8, "share_of_its_oxygens_on_Si": 0.31, "share_of_its_oxygens_on_Hf": 0.69}, "Lu": {"effective_coordination_number": 4.4, "oxygen_bond_angstrom": 2.137, "share_of_its_oxygens_on_Si": 0.59, "share_of_its_oxygens_on_Hf": 0.47}}, "Si_O_Si_bridges": 40, "oxygens_on_one_Si": 16, "O_O_bonds": 0}, "structure_from_the_learned_potentials": {"cell_angstrom": [10.5, 10.5, 29.0], "elements": "O O Si O O O O Si Si O O Si O O O Si O O Si Si Si O O Si O O O Si O O Si Si O O O O O Si Si O O O Si Si O O Si O O Si O O O O O O O O O Si O Si Si O O O O Si Si O O Si Hf O O O Hf Hf O O O Hf O Hf O Hf Hf O O Hf Hf O O O O Hf O O O O Hf Hf O Hf Hf O O O O O O O O O Hf Hf Hf Hf O O O O O Hf O O Hf O O O O Hf O O O Hf Hf O O O Hf O O O O O O Ge O Lu O O Ge O Lu O O Lu O O Ge O Lu O Ge O", "tags": "1000101110101100011011011111001100111011010100010001010111100101000010001122121211112122222221222112121221121122111212221221111111121222112212211111111111111111111111", "positions_angstrom": [[10.306, 3.54, 10.125], [0.514, 7.755, 7.943], [7.578, 5.099, 5.982], [5.448, 2.96, 7.336], [8.332, 4.262, 13.975], [6.96, 9.418, 5.764], [7.136, 2.527, 12.693], [9.763, 4.979, 10.693], [2.75, 0.469, 9.464], [1.35, 4.02, 5.397], [1.211, 7.976, 12.879], [0.034, 3.964, 6.382], [1.417, 1.313, 9.874], [3.399, 9.488, 13.233], [3.249, 5.728, 5.628], [6.077, 6.374, 8.235], [7.47, 6.648, 5.408], [9.746, 6.117, 9.536], [0.877, 2.526, 10.82], [3.808, 7.034, 6.392], [7.532, 4.149, 12.563], [8.288, 4.631, 11.244], [5.039, 7.69, 5.563], [0.778, 1.577, 13.674], [0.21, 5.637, 11.805], [8.036, 9.423, 9.865], [7.351, 1.443, 10.327], [7.134, 8.993, 15.74], [6.71, 7.757, 7.668], [0.316, 5.029, 7.573], [7.913, 0.383, 9.208], [4.396, 9.909, 12.0], [4.504, 6.445, 7.766], [2.979, 3.756, 7.468], [5.383, 6.691, 17.588], [3.42, 10.293, 10.752], [0.208, 1.909, 12.149], [4.164, 3.02, 8.293], [0.439, 6.537, 13.158], [10.109, 1.831, 14.78], [4.05, 3.232, 5.145], [1.926, 5.783, 9.419], [5.555, 2.891, 5.729], [1.9, 9.127, 13.787], [9.461, 0.794, 8.576], [3.743, 1.508, 8.701], [9.966, 0.881, 7.046], [5.362, 8.644, 11.72], [0.534, 10.145, 6.734], [2.902, 4.169, 5.877], [2.411, 9.718, 8.473], [6.13, 6.264, 9.807], [6.595, 4.036, 5.217], [8.287, 9.876, 15.042], [0.008, 2.388, 6.769], [7.16, 9.602, 17.316], [7.783, 10.375, 12.366], [7.591, 7.463, 15.776], [3.486, 5.616, 11.613], [0.559, 6.25, 8.584], [9.084, 4.483, 5.816], [6.904, 1.119, 11.874], [1.488, 8.949, 7.387], [4.151, 4.029, 9.582], [8.576, 0.774, 6.236], [6.12, 1.372, 5.554], [6.996, 5.216, 7.517], [7.029, 0.372, 6.49], [2.892, 4.796, 10.363], [2.605, 8.134, 6.501], [6.599, 0.377, 8.115], [6.583, 7.89, 6.044], [9.775, 0.293, 19.822], [2.103, 2.418, 13.833], [6.557, 5.523, 23.847], [1.638, 0.275, 22.041], [4.275, 3.985, 19.824], [2.749, 9.022, 22.323], [9.953, 5.453, 16.536], [9.415, 3.773, 21.843], [7.437, 1.788, 16.338], [1.204, 5.24, 17.448], [5.338, 0.743, 12.172], [7.135, 2.0, 18.336], [4.115, 2.025, 23.812], [9.274, 0.655, 16.101], [0.163, 0.271, 23.428], [4.168, 0.275, 21.847], [9.364, 2.024, 23.803], [2.752, 2.024, 22.332], [7.999, 5.522, 22.319], [9.362, 5.527, 23.799], [6.558, 9.018, 23.848], [5.632, 3.695, 18.263], [1.306, 2.023, 23.855], [5.414, 0.269, 23.432], [4.166, 3.772, 21.848], [8.942, 0.923, 18.133], [3.191, 8.936, 17.732], [6.884, 3.77, 22.04], [3.993, 7.161, 19.355], [5.412, 7.27, 23.426], [0.455, 1.961, 20.059], [5.413, 3.771, 23.433], [8.001, 2.022, 22.325], [8.308, 5.437, 20.191], [0.649, 7.449, 17.804], [1.635, 3.773, 22.042], [5.495, 5.676, 19.86], [3.018, 5.528, 20.266], [9.413, 7.271, 21.836], [6.885, 0.271, 22.038], [0.29, 5.486, 19.46], [6.916, 4.895, 16.271], [8.59, 5.867, 15.264], [0.16, 3.772, 23.431], [4.278, 4.81, 16.593], [2.749, 5.524, 22.326], [1.305, 5.525, 23.849], [9.417, 0.276, 21.84], [2.359, 4.407, 16.057], [4.163, 7.27, 21.842], [6.558, 2.019, 23.852], [3.855, 0.046, 19.454], [8.221, 2.041, 20.224], [8.084, 9.362, 20.117], [9.614, 3.761, 19.698], [2.37, 0.79, 18.253], [0.497, 3.331, 18.081], [2.95, 3.696, 18.357], [0.153, 9.047, 19.826], [0.16, 7.272, 23.423], [3.014, 8.874, 20.255], [1.632, 7.273, 22.031], [4.115, 9.02, 23.798], [7.999, 9.021, 22.318], [6.934, 5.452, 18.396], [5.567, 0.981, 18.999], [6.883, 7.272, 22.03], [1.307, 9.019, 23.848], [9.838, 7.242, 19.601], [9.364, 9.023, 23.793], [4.113, 5.525, 23.803], [3.159, 2.065, 20.238], [0.998, 10.447, 13.774], [8.028, 7.306, 18.554], [4.207, 6.029, 15.03], [7.736, 8.747, 11.547], [0.304, 10.062, 16.852], [5.368, 6.504, 11.651], [5.393, 8.767, 19.401], [2.141, 8.566, 15.357], [1.499, 8.852, 17.116], [1.354, 5.656, 14.083], [6.659, 3.184, 15.023], [5.643, 9.124, 15.208], [3.013, 6.276, 17.733], [4.231, 7.865, 16.005], [6.178, 4.952, 12.801], [9.481, 6.84, 13.77], [1.821, 2.334, 18.845], [2.136, 3.53, 11.086], [2.908, 4.334, 13.948], [8.209, 3.786, 18.293], [7.028, 8.78, 18.831], [4.646, 3.398, 15.224]]}, "structure_after_r2SCAN": {"cell_angstrom": [10.5, 10.5, 29.0], "elements": "O O Si O O O O Si Si O O Si O O O Si O O Si Si Si O O Si O O O Si O O Si Si O O O O O Si Si O O O Si Si O O Si O O Si O O O O O O O O O Si O Si Si O O O O Si Si O O Si Hf O O O Hf Hf O O O Hf O Hf O Hf Hf O O Hf Hf O O O O Hf O O O O Hf Hf O Hf Hf O O O O O O O O O Hf Hf Hf Hf O O O O O Hf O O Hf O O O O Hf O O O Hf Hf O O O Hf O O O O O O Ge O Lu O O Ge O Lu O O Lu O O Ge O Lu O Ge O", "tags": "1000101110101100011011011111001100111011010100010001010111100101000010001122121211112122222221222112121221121122111212221221111111121222112212211111111111111111111111", "positions_angstrom": [[10.325, 3.571, 10.292], [0.514, 7.755, 7.943], [7.578, 5.099, 5.982], [5.448, 2.96, 7.336], [8.414, 4.49, 13.937], [6.96, 9.418, 5.764], [7.188, 2.756, 12.662], [9.869, 5.062, 10.789], [2.736, 0.482, 9.444], [1.35, 4.02, 5.397], [1.558, 8.056, 12.866], [0.034, 3.964, 6.382], [1.425, 1.34, 9.892], [3.754, 9.504, 13.193], [3.249, 5.728, 5.628], [6.077, 6.374, 8.235], [7.47, 6.648, 5.408], [9.81, 6.152, 9.6], [0.982, 2.575, 10.868], [3.808, 7.034, 6.392], [7.539, 4.389, 12.574], [8.352, 4.88, 11.305], [5.039, 7.69, 5.563], [1.172, 1.66, 13.734], [0.38, 5.717, 11.857], [8.009, 9.53, 9.95], [7.412, 1.587, 10.276], [7.549, 9.096, 15.729], [6.71, 7.757, 7.668], [0.316, 5.029, 7.573], [7.917, 0.458, 9.188], [4.544, 10.1, 11.899], [4.504, 6.445, 7.766], [2.979, 3.756, 7.468], [5.786, 6.692, 17.606], [3.455, 10.313, 10.734], [0.482, 1.966, 12.271], [4.164, 3.02, 8.293], [0.829, 6.6, 13.158], [10.583, 1.956, 14.904], [4.05, 3.232, 5.145], [1.963, 5.803, 9.381], [5.555, 2.891, 5.729], [2.263, 9.178, 13.81], [9.461, 0.794, 8.576], [3.743, 1.508, 8.701], [9.966, 0.881, 7.046], [5.662, 8.928, 11.542], [0.534, 10.145, 6.734], [2.902, 4.169, 5.877], [2.411, 9.718, 8.473], [6.143, 6.32, 9.818], [6.595, 4.036, 5.217], [8.726, 9.959, 15.048], [0.008, 2.388, 6.769], [7.526, 9.659, 17.312], [7.778, 10.65, 12.45], [7.946, 7.548, 15.766], [3.566, 5.694, 11.528], [0.559, 6.25, 8.584], [9.084, 4.483, 5.816], [6.941, 1.377, 11.82], [1.488, 8.949, 7.387], [4.23, 4.062, 9.55], [8.576, 0.774, 6.236], [6.12, 1.372, 5.554], [6.996, 5.216, 7.517], [7.029, 0.372, 6.49], [2.964, 4.843, 10.292], [2.605, 8.134, 6.501], [6.599, 0.377, 8.115], [6.583, 7.89, 6.044], [10.237, 0.31, 19.858], [2.531, 2.478, 13.819], [6.983, 5.547, 23.86], [2.064, 0.299, 22.054], [4.672, 4.012, 19.846], [3.175, 9.046, 22.336], [10.365, 5.468, 16.527], [9.841, 3.797, 21.856], [7.882, 1.819, 16.401], [1.584, 5.339, 17.514], [5.361, 1.003, 12.034], [7.584, 2.011, 18.406], [4.541, 2.049, 23.825], [9.72, 0.707, 16.153], [0.588, 0.295, 23.442], [4.594, 0.299, 21.86], [9.789, 2.048, 23.816], [3.178, 2.048, 22.345], [8.425, 5.546, 22.333], [9.788, 5.551, 23.812], [6.984, 9.042, 23.861], [6.048, 3.725, 18.303], [1.732, 2.047, 23.868], [5.839, 0.293, 23.445], [4.591, 3.796, 21.861], [9.373, 0.912, 18.172], [3.603, 8.975, 17.724], [7.31, 3.794, 22.054], [4.415, 7.195, 19.418], [5.838, 7.294, 23.439], [0.891, 1.997, 20.059], [5.839, 3.795, 23.446], [8.427, 2.046, 22.338], [8.735, 5.486, 20.205], [1.043, 7.473, 17.778], [2.061, 3.797, 22.055], [5.908, 5.697, 19.909], [3.419, 5.535, 20.255], [9.838, 7.295, 21.849], [7.311, 0.295, 22.051], [0.691, 5.544, 19.47], [7.302, 4.925, 16.342], [8.924, 5.934, 15.35], [0.586, 3.796, 23.444], [4.722, 4.878, 16.7], [3.175, 5.548, 22.339], [1.73, 5.549, 23.862], [9.842, 0.3, 21.854], [2.769, 4.557, 15.981], [4.589, 7.294, 21.855], [6.984, 2.043, 23.865], [4.285, 0.092, 19.48], [8.658, 2.064, 20.239], [8.539, 9.358, 20.112], [10.05, 3.784, 19.732], [2.803, 0.824, 18.261], [0.933, 3.398, 18.096], [3.402, 3.732, 18.256], [0.606, 9.063, 19.818], [0.586, 7.296, 23.436], [3.448, 8.898, 20.258], [2.058, 7.297, 22.044], [4.541, 9.044, 23.811], [8.425, 9.045, 22.331], [7.36, 5.464, 18.49], [5.99, 1.009, 19.036], [7.309, 7.296, 22.043], [1.733, 9.043, 23.861], [10.221, 7.293, 19.65], [9.79, 9.047, 23.806], [4.539, 5.549, 23.816], [3.573, 2.135, 20.223], [1.408, 10.528, 13.819], [8.433, 7.329, 18.53], [4.578, 6.109, 15.075], [7.639, 9.059, 11.631], [0.74, 10.091, 16.836], [5.359, 6.7, 11.605], [5.83, 8.781, 19.412], [2.554, 8.592, 15.345], [1.912, 8.871, 17.112], [1.917, 5.737, 13.942], [7.065, 3.182, 15.114], [6.06, 9.219, 15.157], [3.426, 6.319, 17.75], [4.684, 7.957, 16.074], [6.154, 5.153, 12.758], [9.978, 6.901, 13.964], [2.247, 2.372, 18.826], [2.244, 3.577, 11.032], [3.467, 4.338, 13.9], [8.633, 3.808, 18.342], [7.46, 8.812, 18.825], [5.046, 3.468, 15.29]]}, "run_times": ["melt and quench of 2 cells with the learned potential PET-MAD, 64 runs (166 atoms): 2,081 to 5,269 s each on 4 vCPUs (AMD EPYC, Intel Xeon).", "r²SCAN relaxation, 128 runs (166 atoms): 111 to 739 s each on 16 vCPUs (AMD EPYC, Intel Xeon).", "HSE06 single point, 4 runs (166 atoms): 415 to 2,049 s each on 16 vCPUs (AMD EPYC, Intel Xeon)."]}